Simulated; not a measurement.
{"formula": "NaLiSnBr4", "space_group": "Imma", "property": "effective masses", "method": {"name": "r²SCAN+rVV10 without spin–orbit coupling or phonons, as the bare bands' conductivity masses, averaged over each edge's carriers at 300 K", "program": "The DFT code and BoltzTraP2 26.3.1", "known_error": "In our tests against HSE06 with spin–orbit coupling, r²SCAN's mean masses were 8% off for the electrons of 12 semiconductors and 13% off for the holes of nine, which were mostly too light."}, "notes": ["A carrier's mass is the harmonic mean over directions.", "The distance to the next band is the least at one k-point, among the states within 0.1 eV of the edge.", "Spin–orbit coupling on its heavy atoms can change the masses markedly.", "Coordinates of k are in the reciprocal axes of the conventional cell.", "The remaining notes are on the crystal's structure and ground state.", "The gap of a halide in r²SCAN+rVV10 is typically 25 to 35% too narrow, by our tests."], "values": {"electron_mass_mₑ": 0.57, "electron_masses_by_direction_mₑ": {"along b": 0.32, "along a": 0.84, "along c": 0.99}, "electron_density_of_states_mass_mₑ": 1.0, "effective_density_of_conduction_states_at_300_K_per_cm3": 2.6e+19, "conduction_bottom_at": "zone-boundary point k = (0.5, 0, 0.5)", "distance_to_the_next_conduction_band_eV": 0.41, "hole_mass_mₑ": 1.2, "hole_masses_by_direction_mₑ": {"along c": 0.6, "along a": 2.0, "along b": 2.8}, "hole_density_of_states_mass_mₑ": 1.5, "effective_density_of_valence_states_at_300_K_per_cm3": 4.6e+19, "valence_top_at": "zone-boundary point k = (0, 0, 1)", "distance_to_the_next_valence_band_eV": 0.09}, "structure": {"cell": {"a": 8.241, "b": 8.453, "c": 11.825}, "sites": [["Na", "4c", 0.25, 0.25, 0.25], ["Li", "4e", 0, 0.25, 0.6406], ["Sn", "4a", 0, 0, 0], ["Br", "8h", 0, 0.0056, 0.2496], ["Br", "8i", 0.2428, 0.25, 0.4998]], "relaxed_in": "r²SCAN+rVV10", "starting_structure": "a calculated one from the Alexandria database"}, "ground_state": {"method": "r²SCAN+rVV10", "program": "dft", "energy_above_hull_meV_per_atom": 37, "magnetic_order": "none"}, "run_times": {"this_property": ["r²SCAN+rVV10 single point with band energies, 6 runs (14 atoms, 3×3×3 k-mesh): from 5 s (bands at 27 k-points) to 39 s (bands at 320 k-points) on 16 vCPUs, summing to 1.9 min.", "BoltzTraP2, band interpolation and Boltzmann transport (14 atoms, 4 bands, 526 irreducible k-points): 10 s on 4 vCPUs (Intel Xeon).", "Together these used 31 vCPU-minutes."]}}